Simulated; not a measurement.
{"formula": "TlSc(SeO4)2", "space_group": "C2/m", "property": "orbital make-up of the electronic states", "method": {"name": "r²SCAN, with Löwdin's projections of the states", "program": "our DFT code", "known_error": "In our tests on 61 crystals, our DFT code and VASP agreed within 0.05 eV on a centre and 1 point on a share nine times in ten, but another choice of orbitals often changes a share by 10 to 60% of itself, and typically moves a centre by 0.1 eV, or by 0.3 for an early metal's d and 0.7 for a metal's p."}, "notes": ["Our DFT code projects the states on free atoms' orbitals, made orthogonal by Löwdin's method, and our own script averages over energy, so counts and shares are approximate.", "A shell's centre is the mean energy of the middle 80% of its filled states, over all its element's atoms, and its marks are the means around their 10% and 90% points. Its count includes its share of the bonds, so a formally empty shell has one too.", "What a shell has below the lowest energy that is counted, as in the 2s bands of N, O and F, is left out, so its count can be short.", "Energies are from the valence-band top, and states are counted down to −12 eV, or −17 for Tl 6s. A shell may have gaps between its marks, so its centre is a mean and needn't be a level. Weight in a distant band can pull a mark far out, and the centre too.", "The shares of the highest filled and the lowest empty state are means over any states that are degenerate with them. Those within 0.3 eV can differ, since a flatter band nearby can outweigh that state.", "The rest of the states lies in shells that aren't named, such as most elements' outer s, or in no orbital, as between the atoms. Most metals' empty p shells aren't projected on, so their neighbours' counts and shares take in part of that weight.", "The d shell of Sc is wide enough to take in part of the neighbours' states, so its weight in the filled states can be too high.", "These states are calculated without spin–orbit coupling, which would split Se 4p and Tl 6p.", "The remaining notes are on the crystal's structure and ground state.", "The gap in r²SCAN is typically 20 to 30% too narrow, by our tests."], "values": {"filled_shells": {"Tl 6s": {"electrons_per_atom": 2.0, "centre_eV": -1.63, "lower_mark_eV": -3.5, "upper_mark_eV": -0.1}, "Tl 6p": {"electrons_per_atom": 0.4, "centre_eV": -2.5, "lower_mark_eV": -6.3, "upper_mark_eV": -1.0}, "Sc 3d": {"electrons_per_atom": 1.1, "centre_eV": -3.32, "lower_mark_eV": -7.3, "upper_mark_eV": -0.9}, "Se 4p": {"electrons_per_atom": 1.4, "centre_eV": -5.48, "lower_mark_eV": -6.0, "upper_mark_eV": -3.6}, "O 2p": {"electrons_per_atom": 4.9, "centre_eV": -2.3, "lower_mark_eV": -6.0, "upper_mark_eV": -0.6}}, "shares_within_0.3_eV_of_the_valence_band_top_percent": {"O 2p": 62, "Tl 6s": 35, "Se 4p": 1, "Sc 3d": 1, "the rest": 2}, "shares_within_0.3_eV_of_the_conduction_band_bottom_percent": {"Sc 3d": 49, "O 2p": 19, "Tl 6p": 4, "Se 4p": 1, "the rest": 27}, "shares_of_the_highest_filled_state_percent": {"O 2p": 57, "Tl 6s": 41, "Se 4p": 1, "the rest": 2}, "shares_of_the_lowest_empty_state_percent": {"Sc 3d": 47, "O 2p": 19, "Tl 6p": 6, "Se 4p": 1, "the rest": 28}}, "structure": {"cell": {"a": 8.709, "b": 5.572, "c": 8.301, "beta": 94.68}, "sites": [["Tl", "2a", 0, 0, 0], ["Sc", "2c", 0, 0, 0.5], ["Se", "4i", 0.3717, 0, 0.7049], ["O", "4i", 0.2346, 0, 0.5566], ["O", "4i", 0.3119, 0, 0.8841], ["O", "8j", 0.0195, 0.2607, 0.3188]], "relaxed_in": "r²SCAN", "starting_structure": "a calculated one from the Alexandria database"}, "ground_state": {"method": "r²SCAN", "program": "our DFT code", "energy_above_hull_meV_per_atom": 0, "magnetic_order": "none"}, "repeats": [{"of": "the analysis of the shells", "report": ["Our own script projected VASP's r²SCAN states of our DFT code's structure on free atoms' orbitals, made orthogonal by Löwdin's method, so counts and shares are approximate.", "Filled states per atom, of the shells that this analysis covers, with their centre, and in brackets their mean energies around the 10% and the 90% mark: Tl 6s, 2.0 electrons at −1.63 eV (−3.50 to −0.11); Tl 6p, 0.4 electrons at −2.48 eV (−6.24 to −0.99); Sc 3d, 1.1 electrons at −3.31 eV (−7.24 to −0.93); Se 4p, 1.4 electrons at −5.46 eV (−6.03 to −3.52); O 2p, 4.9 electrons at −2.30 eV (−6.00 to −0.55).", "Energies are from the valence-band top, and states are counted down to −12 eV, or −17 for Tl 6s. A shell may have gaps between its marks, and a little weight in a distant band can pull either one far out. The d shell of Sc is wide enough to take in part of its neighbours' states, so its count can be too high."]}, {"of": "the analysis of the band edges", "report": ["Our own script projected VASP's r²SCAN states of our DFT code's structure on free atoms' orbitals, made orthogonal by Löwdin's method, so counts and shares are approximate.", "States within 0.3 eV of the valence-band top: 63% O 2p, 34% Tl 6s, 1% Se 4p and 1% Sc 3d. The highest filled state itself is 57% O 2p, 41% Tl 6s and 1% Se 4p.", "States within 0.3 eV of the conduction-band bottom: 51% Sc 3d, 18% O 2p, 4% Tl 6p, 1% Se 4p and 26% in other orbitals. The lowest empty state itself is 48% Sc 3d, 18% O 2p, 6% Tl 6p, 1% Se 4p and 27% in other orbitals.", "The analysis covers only Tl 6s, Tl 6p, Sc 3d, Se 4p and O 2p, so any other shell, such as the s of Sc, counts among the other orbitals, however large its part."]}], "run_times": {"this_property": ["Our DFT code, r²SCAN single point with density of states (12 atoms, 108 k-points, 1,008-point k-mesh for the density of states): 12 s on 16 vCPUs (AMD EPYC)."]}}